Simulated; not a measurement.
{"formula": "Y7Ir3", "space_group": "P6_3mc", "property": "optical response and colour of a metal", "method": {"name": "r²SCAN", "program": "dft", "known_error": "In our tests on 21 metals, its reflectance near 633 nm missed the measured one by 4 percentage points in the median, but by 19 to 28 in copper, TiN and AuAl₂, and in an earlier test by 38 in VN."}, "notes": ["The spectrum is that of independent particles, without local fields or spin–orbit coupling. The free electrons' damping isn't calculated, but taken as 0.1 eV. The transitions between bands are smeared by 0.1 eV, and their lifetimes, which would smooth peaks and dips, are left out.", "A reflectance is a flat surface's at normal incidence, and the colour is that of its mirror reflection in daylight. They and ε are means over polarisations. The film is free-standing and has that mean ε, and the sunlight is AM1.5G. The sphere is far smaller than the wavelength, and a value for a range is a mean over photon energy. The dip is the lowest clear local minimum from 390 to 750 nm, and its place is only rough.", "The lowest plasmon is taken as the first energy at which ε₁ rises through zero with an ε₂ under 2, or under 5 if that zero is sharp. The strongest peak of energy loss can lie far higher. Over 8 eV ε₁ often grazes zero, so the plasmon can be many eV wide, and another zero could have counted. Its energy hasn't been tested against measurement."], "caution": "The crystal's structure or ground state is in some doubt; see the notes after the results.", "values": {"unscreened_plasma_energy_of_free_electrons_eV": 1.12, "polarisation_of_plasmon_and_onset": "none, as they are those of the mean ε", "lowest_plasmon_eV": 12.55, "interband_onset_eV": null, "reflectance_percent": {"450 nm": 49, "550 nm": 44, "633 nm": 54, "650 nm": 55}, "permittivity_at_633_nm": {"ε1": -2.4, "ε2": 17}, "dip_in_reflectance": {"wavelength_nm": 540, "reflectance_percent": 44}, "interband_ε2": {"0.5 eV": 87, "0.75 eV": 53, "1 eV": 35, "1.25 eV": 30, "1.5 eV": 22, "2 eV": 16, "3 eV": 13, "5 eV": 6.5}, "plasmonic_quality_−ε1/ε2_at_633_nm": 0.15, "colour_CIELAB": {"L*": 74, "a*": 6, "b*": -2, "C*": 6}, "sunlight_absorbed_by_an_opaque_piece_percent": 44, "daylight_through_a_10_nm_film_percent": 31, "width_of_hyperbolic_range_eV": 0.0, "absorption_of_a_small_sphere_in_water_um2_per_um3": {"400 to 700 nm": 17, "700 to 1350 nm": 5.7}, "mean_interband_ε2_from_800_to_2500_nm": 42}, "structure": {"cell": {"a": 9.813, "c": 6.258}, "sites": [["Y", "2b", "1/3", "2/3", 0], ["Y", "6c", 0.1246, 0.8754, 0.2059], ["Y", "6c", 0.4587, 0.5413, 0.5247], ["Ir", "6c", 0.1889, 0.8111, 0.7875]], "relaxed_in": "r²SCAN", "starting_structure": "a guess, made by putting other elements into another crystal's structure, and relaxing or resizing it with learned potentials"}, "ground_state": {"method": "r²SCAN", "program": "dft", "energy_above_hull_meV_per_atom": 27, "magnetic_order": "none"}, "notes_on_the_results": {"notes": ["The mean ε₁ first rises through zero at 2.17 eV, but with an ε₂ of 13 that is too damped to count as a plasmon. The lowest zero that is sharp, or has little loss, is the plasmon at 12.55 eV.", "The mean ε₂ of the transitions between bands is already over 1 at 0.3 eV, the lowest energy that is looked at, so no onset is given. A clear window, in which it stays under 1 just above the plasmon, is looked for only where the plasmon lies under 5 eV.", "The absorption of a small sphere of it in water has no strong, clear peak between 0.5 and 5 eV, but rises to 75 μm² per μm³ by 5 eV. The sphere's plasmon needs ε₁ near −3.5 and a small ε₂.", "From 2.72 eV to 3.18 eV, ε₁ is negative for one polarisation and positive for another, and that is the widest of several such stretches. But to count as hyperbolic it has to be larger in size than ε₂ in both, and no such range is 0.05 eV wide. Within that stretch it comes nearest at 2.92 eV, where ε is −1.6 + 14i across c and 1.4 + 12i along c.", "The remaining notes are on the crystal's structure and ground state.", "The crystal lies 27 meV per atom above another structure of this formula, one built by analogy with a form of Pr₇Ru₃, in space group Pnma."]}, "run_times": {"this_property": ["r²SCAN single point with independent-particle optics (20 atoms, 175 k-points, 372 bands, k·p interpolation between the k-points): 7.1 min on 4 vCPUs (Intel Xeon)."]}}